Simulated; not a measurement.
{"formula": "TiNiPdIn", "space_group": "F-43m", "property": "orbital make-up of the electronic states", "method": {"name": "r²SCAN, with Löwdin's projections of the states", "program": "our DFT code", "known_error": "In our tests on 61 crystals, our DFT code and VASP agreed within 0.05 eV on a centre and 1 point on a share nine times in ten, but another choice of orbitals often changes a share by 10 to 60% of itself, and typically moves a centre by 0.1 eV, or by 0.3 for an early metal's d and 0.7 for a metal's p."}, "notes": ["Our DFT code projects the states on free atoms' orbitals, made orthogonal by Löwdin's method, and our own script averages over energy, so counts and shares are approximate.", "A shell's centre is the mean energy of the middle 80% of its filled states, over all its element's atoms, and its marks are the means around their 10% and 90% points. Its count includes its share of the bonds, so a formally empty shell has one too.", "Energies are from the Fermi level, and states are counted down to −12 eV, or −17 for Ti 3d, In 5s and In 5p. A shell may have gaps between its marks, so its centre is a mean and needn't be a level. Weight in a distant band can pull a mark far out, and the centre too.", "Densities of states are of both spins, and are converged to about 5%, except beside narrow peaks and in dips. Those at the Fermi level are averaged over about 0.1 eV, so beside a steep edge they take in its tail.", "The rest of the states lies in shells that aren't named, such as most elements' outer s, or in no orbital, as between the atoms. Most metals' empty p shells aren't projected on, so their neighbours' counts and shares take in part of that weight.", "These states are calculated without spin–orbit coupling, which would split In 5p."], "values": {"filled_shells": {"Ti 3d": {"electrons_per_atom": 2.8, "centre_eV": -2.17, "lower_mark_eV": -4.9, "upper_mark_eV": -0.2}, "Ni 3d": {"electrons_per_atom": 8.9, "centre_eV": -1.86, "lower_mark_eV": -3.0, "upper_mark_eV": -0.8}, "Pd 4d": {"electrons_per_atom": 9.2, "centre_eV": -3.87, "lower_mark_eV": -5.0, "upper_mark_eV": -2.1}, "In 5s": {"electrons_per_atom": 1.2, "centre_eV": -6.74, "lower_mark_eV": -8.4, "upper_mark_eV": -2.5}, "In 5p": {"electrons_per_atom": 2.7, "centre_eV": -3.32, "lower_mark_eV": -5.8, "upper_mark_eV": -0.6}}, "states_at_the_fermi_level_per_eV_per_atom": 0.86, "mean_states_per_eV_per_atom_in_ranges_from_the_fermi_level": {"−1.5 to 0 eV": 0.65, "−0.3 to 0 eV": 0.71, "0 to 0.3 eV": 0.83, "0 to 1.5 eV": 1.03}, "shares_at_the_fermi_level_percent": {"Ti 3d": 46, "Ni 3d": 25, "In 5p": 11, "Pd 4d": 11, "In 5s": 1, "the rest": 6}, "states_at_the_fermi_level_per_eV_per_atom_of_its_element": {"Ti 3d": 1.58, "Ni 3d": 0.87, "Pd 4d": 0.36, "In 5s": 0.027, "In 5p": 0.39}}, "structure": {"cell": {"a": 6.251}, "sites": [["Ti", "4a", 0, 0, 0], ["Ni", "4c", 0.25, 0.25, 0.25], ["Pd", "4d", 0.75, 0.75, 0.75], ["In", "4b", 0.5, 0.5, 0.5]], "relaxed_in": "r²SCAN", "starting_structure": "a calculated one from the Open Quantum Materials Database"}, "ground_state": {"method": "r²SCAN", "program": "our DFT code", "energy_above_hull_meV_per_atom": 72, "magnetic_order": "none"}, "notes_on_the_results": {"notes": ["Within 1.5 eV of the Fermi level the density of states, per eV and atom and averaged over about 0.1 eV, is highest (2.36) at +1.10 eV. It stays above half of that from +0.93 to +1.43 eV. Within 1.5 eV of the Fermi level it is lowest (0.14) at −1.10 eV."]}, "run_times": {"this_property": ["Our DFT code, r²SCAN single point with density of states (4 atoms, 10×10×10 k-mesh, 18×18×18 k-mesh for the density of states): 21 s on 4 vCPUs (AMD EPYC)."]}}